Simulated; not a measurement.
{"formula": "Pd7GaGe2", "space_group": "I4/mmm", "property": "relaxed structure and formation energy", "method": {"name": "r²SCAN", "program": "dft", "known_error": "On alloys and other crystals with few anions or none in our tests, it missed measured formation enthalpies by 0.05 eV per atom and volumes by 1.5% on average. Its competing phases and elements may have used any of our builds. Put on one zero, their energies agreed within 0.13 meV per atom in nine of ten, but about one magnetic run in fifty ended in another state."}, "notes": ["A learned potential took the relaxation's first steps, and DFT finished it. No distortion of lower symmetry was looked for, except any that an order of spins or orbitals brings, so the crystal may be unstable against one.", "The hull is built from a list of measured and predicted phases of these elements, in the same method. Most of those were relaxed by a learned potential and then loosely by DFT, which in a few left the potential's cell as it was.", "In our tests the cohesive energies of 22 transition metals missed by 0.4 eV per atom on average, and a compound carries its elements' errors in proportion.", "The states at the Fermi level are averaged over about 0.1 eV.", "A label such as Pd1 counts that element's sites, in the structure's order.", "The formation energy is relative to fcc Pd (ferromagnetic in r²SCAN, unlike the real metal; the moments lower that metal by about 10 meV per Pd atom), α-Ga and diamond Ge.", "Our list of phases has no other structure of this formula, so none was compared."], "structure": {"cell": {"a": 4.008, "c": 19.499}, "sites": [["Pd", "2a", 0, 0, 0], ["Pd", "4d", 0, 0.5, 0.25], ["Pd", "8g", 0, 0.5, 0.0967], ["Ga", "2b", 0, 0, 0.5], ["Ge", "4e", 0, 0, 0.1716]], "relaxed_in": "r²SCAN", "before_relaxation": {"source": "a guess, made by putting other elements into a known structure and scaling its cell", "space_group": "I4/mmm", "cell": {"a": 4, "c": 20.089}, "sites": [["Pd", "2a", 0, 0, 0], ["Pd", "4d", 0, 0.5, 0.25], ["Pd", "8g", 0, 0.5, 0.0962], ["Ga", "2b", 0, 0, 0.5], ["Ge", "4e", 0, 0, 0.1724]]}}, "values": {"formation_energy_eV_per_atom": -0.487, "energy_above_hull_meV_per_atom": 40, "cohesive_energy_eV_per_atom": 4.42, "band_gap_eV": 0.0, "states_at_fermi_level_per_eV_per_atom": 0.29, "unenhanced_sommerfeld_coefficient_mJ_per_K2_per_mol_of_atoms": 0.69, "density_g_per_cm3": 10.18, "volume_Å3_per_atom": 15.66, "magnetic_order": "none", "dimensions_of_bonding": 3, "is_polar": false, "nearest_neighbours_Å": {"Pd–Ge": 2.48, "Pd–Ga": 2.75, "Pd–Pd": 2.75}, "neighbours": {"Pd1": "8 Pd at 2.75 Å and 4 Ga at 2.83 Å [cuboctahedron]", "Pd2": "4 Ge at 2.52 Å and 6 Pd (4 at 2.83 and 2 at 2.99 Å)", "Pd3": "2 Ge at 2.48 Å (108° apart), 7 Pd (2 at 2.75, 4 at 2.83 and 1 at 2.99 Å) and 2 Ga at 2.75 Å", "Ga": "12 Pd (8 at 2.75 and 4 at 2.83 Å) [cuboctahedron]", "Ge": "8 Pd (4 at 2.48 and 4 at 2.52 Å) [cube]"}, "lowest_mixture_of_other_formulas": [{"formula": "Pd21Ge8", "space_group": "I4_1/a", "share_of_atoms": 0.58, "formation_energy_eV_per_atom": -0.468, "structure_is_from": "the Materials Project"}, {"formula": "Pd2Ga", "space_group": "Pnma", "share_of_atoms": 0.3, "formation_energy_eV_per_atom": -0.645, "structure_is_from": "the Materials Project"}, {"formula": "Pd2Ge", "space_group": "P-62m", "share_of_atoms": 0.12, "formation_energy_eV_per_atom": -0.522, "structure_is_from": "the Materials Project"}], "energy_above_that_mixture_meV_per_atom": 40}, "notes_on_the_results": {"notes": ["No lower state came from starting with parallel spins."]}, "run_times": {"relaxation_and_ground_state": ["The learned potential PET-MAD, first guess at the structure, which DFT may not use (10 atoms): 15 s on 4 vCPUs (AMD EPYC).", "r²SCAN single point, 5 runs (10 atoms): from 5 s (64 k-points, spin-polarised) to 11 s (243 k-points, spin-polarised, light settings) on 4 vCPUs, summing to 38 s.", "r²SCAN relaxation (10 atoms, 256 k-points, 6 steps): 10 s on 4 vCPUs (AMD EPYC).", "r²SCAN single point with band energies (10 atoms, 288 k-points, bands at 157 k-points): 9 s on 16 vCPUs (AMD EPYC).", "Together these used 6.6 vCPU-minutes."]}}